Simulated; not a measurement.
{"formula": "Sc6MnZn5", "space_group": "Immm", "property": "magnetic ground state among collinear orders", "method": {"name": "r²SCAN", "program": "dft", "known_error": "On metals of V to Ni other than oxides and halides in our tests, it told rightly whether a magnet has a net moment or is an antiferromagnet in 82 of 96, made strong magnets' net moments 14% too large on average, and gave moments to 13 of 22 that have no magnetic order. Its competing phases and elements may have used any of our builds. Put on one zero, their energies agreed within 0.13 meV per atom in nine of ten, but about one magnetic run in fifty ended in another state."}, "notes": ["The moments are spins alone, and a site's is that within a sphere whose radius is about 0.4 of its atom's shortest bond.", "A label such as Sc1 counts that element's sites, in the structure's order.", "Moments that are too large can reverse the polarisation's sign, as they do in iron.", "In our tests r²SCAN made most magnetic metals' net moments too large, a few by over half. A weak moment can be several times too large, and even a large one may not be real."], "caution": "Some of these results are doubtful; see the notes after them.", "values": {"magnetic_order": "ferromagnetic", "kind_of_order_is_decided_in_this_method": true, "net_moment_μB_per_formula_unit": 2.92, "magnetisation_T": 0.15, "site_moments_μB": {"Sc1": -0.13, "Sc2": -0.11, "Mn": 4.05, "Zn1": -0.03, "Zn2": -0.03}, "spin_polarisation_at_fermi_level_percent": -31, "list_of_orders": [{"order": "parallel spins", "energy_meV_per_magnetic_atom": 0}, {"order": "spins opposed in none of the Mn–Mn pairs at 4.71 Å, half at 6.71 Å and 1/4 at 8.20 Å", "energy_meV_per_magnetic_atom": 15.4}, {"order": "spins opposed in none of the Mn–Mn pairs at 4.71 Å, all at 6.71 Å and half at 8.20 Å", "energy_meV_per_magnetic_atom": 29}, {"order": "spins opposed in none of the Mn–Mn pairs at 4.71 Å, none at 6.71 Å and all at 8.20 Å", "energy_meV_per_magnetic_atom": 44}, {"order": "spins opposed in all of the Mn–Mn pairs at 4.71 Å, all at 6.71 Å and half at 8.20 Å", "energy_meV_per_magnetic_atom": 50}]}, "structure": {"cell": {"a": 4.71, "b": 6.712, "c": 14.194}, "sites": [["Sc", "4g", 0, 0.2556, 0], ["Sc", "8l", 0, 0.2475, 0.331], ["Mn", "2b", 0, 0.5, 0.5], ["Zn", "2c", 0.5, 0.5, 0], ["Zn", "4i", 0, 0, 0.1595], ["Zn", "4j", 0.5, 0, 0.3342]], "relaxed_in": "r²SCAN", "starting_structure": "a calculated one from the Alexandria database"}, "ground_state": {"method": "r²SCAN", "program": "dft", "energy_above_hull_meV_per_atom": 28}, "notes_on_the_results": {"notes": ["By their coarse meshes of k-points, the list's energies can be several meV off.", "The polarisation is averaged over about 0.1 eV, and is negative since it favours the minority spin.", "This is the lowest state found from six collinear starts. The list's distances and energies, per Mn, are from rougher runs with fewer k-points, on the structure relaxed from parallel spins. With the two compared states relaxed and with the full k-points, the best other state of short period (spins opposed in none of the pairs at 4.71 Å, all at 6.71 Å and half at 8.20 Å) lies 22 meV per Mn higher. An order that turns over less often, as with two layers up and two down, or unevenly, as with one spin in four, lies closer to parallel spins, at +13.1 meV per Mn with the full k-points, but isn't counted as the best other state. The list leaves out further states, from +68 up."]}}